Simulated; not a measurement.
{"formula": "MgS", "space_group": "Fm-3m", "property": "point defect", "of": {"defect": "Cl on S's site"}, "method": {"name": "HSE06 supercell at one k-point, with the atoms held where r²SCAN left them after a search in PBEsol, and corrected for its size", "program": "VASP 6.6.1, with our DFT code for the band gap and the permittivities, and pydefect 0.10.1 for the correction", "known_error": "Twenty donors' levels were 0.13 eV from measured ones on average, but the eight deeper than 0.1 eV were 0.3 off and the worst 1.2."}, "notes": ["Charges from +1 to −1 were calculated, in a supercell of 54 atoms whose images lie 11.0 Å apart. There, at one mean-value k-point, away from Γ, VASP relaxed seven defect structures with PBEsol, and then, with r²SCAN, the best at each charge that the defect held. A relaxation stops, often at its first step in the second functional, once it is predicted to gain under 4 meV more in the first or 8 meV in the second, and that gain is counted. One that runs out of steps may have up to 50 meV left. The size correction (after Kumagai and Oba) uses a static permittivity of 14.5.", "A DX centre isn't ruled out, since the search has missed that deep state of charge −1 in other such donors. Only the nearest neighbours are listed, so longer bonds may be left out.", "The remaining notes are on the crystal's structure and ground state.", "The gap in r²SCAN is typically 20 to 30% too narrow, by our tests."], "caution": "Some of these results are doubtful; see the notes after them.", "values": {"host_band_gap_eV": 3.81, "stable_charges": [1, 0], "further_charges_may_be_stable": true, "transition_levels": [{"charges": "+1/0", "above_valence_band_eV": 3.78, "below_conduction_band_eV": 0.02, "kind": "shallow donor"}]}, "structure": {"cell": {"a": 5.204}, "sites": [["Mg", "4a", 0, 0, 0], ["S", "4b", 0.5, 0.5, 0.5]], "relaxed_in": "r²SCAN", "starting_structure": "a measured one from the Crystallography Open Database"}, "ground_state": {"method": "r²SCAN", "program": "our DFT code", "energy_above_hull_meV_per_atom": 0, "magnetic_order": "none"}, "notes_on_the_results": {"notes": ["VASP then ran HSE06 on two of the defect's structures and on the perfect cell, with the atoms held. Those are the states that were stable in r²SCAN or might become so, and the hybrid hasn't tested any other charge. The valence-band top is the perfect cell's highest level, moved by r²SCAN's step from its k-point to the true top, and the gap of 3.8 eV is HSE06's by our DFT code.", "As the Fermi level rises through the gap, the defect's charge goes from +1 to 0. (+1/0) is shallow: no deeper state of its electron was found, and a hydrogen-like model with a calculated band mass of 0.36 free-electron masses binds it by roughly 0.023 eV. No negative state was found to be stable in the gap.", "Counting from the valence-band top, the study from r²SCAN's energies, in the same gap, has (+1/0) shallow, about 0.023 eV from the conduction-band bottom by a hydrogen-like model.", "At a charge of +1, it has 6 Mg at 2.74 Å, where S had 6 Mg at 2.60 Å.", "In HSE06 some of the charge is in a band at a charge of 0, so that state is left out.", "These further numbers aren't settled. A state at a charge of 0 isn't counted, since some of the charge is in a band. If it is counted, then by HSE06's own states, at +1 and 0, (+1/0) lies 0.41 eV inside the conduction band. The energy of so spread an electron depends on the cell. At its one k-point, the perfect crystal's lowest empty level lies 0.72 eV above the conduction-band bottom, and the electron gains up to 0.14 eV by exchange with itself.", "A shallow level's depth isn't the hybrid's own, since the model takes its mass and permittivity from the study in r²SCAN. HSE06 often makes so wide a gap too narrow, by a few tenths of an eV or, in the widest, by over 2 eV, so levels may lie further from one edge or both than is given, and one just inside the true gap may be missed.", "The remaining notes are on the crystal's structure and ground state.", "Learned potentials relaxed some other structures of this formula and put them higher, and DFT didn't calculate them, so one may still be lower."]}, "run_times": {"this_property": ["Our DFT code, r²SCAN single point (2 atoms, 6×6×6 k-mesh): 3 s on 4 vCPUs (Intel Xeon).", "Our DFT code, HSE06 single point with band energies (2 atoms, 5×5×5 k-mesh, bands at 3 k-points): 2 s on 16 vCPUs (AMD EPYC 9R45).", "Our DFT code, r²SCAN single point with band energies (2 atoms, 8×8×8 k-mesh, bands at 4 k-points): 6 s on 4 vCPUs (Intel Xeon).", "Our DFT code, r²SCAN DFPT Γ-point phonons, permittivity and Born charges with their ground state (2 atoms, 6×6×6 k-mesh, 6×6×6 k-mesh for the density and further k-points of its own for the field's response): 13 s on 4 vCPUs (Intel Xeon).", "pydefect, finite-size charge corrections, 7 runs: 2 to 3 s each on 4 vCPUs (AMD EPYC), summing to 16 s.", "Its runs, timed or not, include those on the perfect crystal, and the semilocal search for the defect's structures."]}}